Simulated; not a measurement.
{"formula": "Ga8BiAs7", "space_group": "F-43m", "property": "Pockels effect", "method": {"name": "r²SCAN perturbation theory for χ⁽²⁾, the Raman tensors, the Born charges and the vibrations at Γ, in a clamped cell at 0 K and at low optical frequency", "program": "The DFT code, with our own scripts for combining those by Veithen, Gonze and Ghosez's formula", "known_error": "The error of these figures isn't known, since our tests against measurement counted no such run."}, "notes": ["A direction in square brackets is a lattice vector's.", "The remaining notes are on the crystal's structure and ground state.", "Without spin–orbit coupling, the gap in r²SCAN of a compound of Pb, Bi or Po can be far wider than the real one, as it is in PbTe and Bi₂Te₃.", "With spin–orbit coupling a gap in r²SCAN is usually too narrow, so it needn't be nearer the real one than the gap without."], "caution": "Some of these results are doubtful; see the notes after them.", "values": {"largest_r_pm_per_V": null, "largest_n3r_pm_per_V": null, "largest_n3r_over_the_permittivity_along_the_field_pm_per_V": null}, "structure": {"cell": {"a": 11.507}, "sites": [["Ga", "16e", 0.1312, 0.1312, 0.1312], ["Ga", "16e", 0.6246, 0.6246, 0.6246], ["Bi", "4a", 0, 0, 0], ["As", "4b", 0.5, 0.5, 0.5], ["As", "24g", 0.0001, 0.25, 0.25]], "relaxed_in": "r²SCAN", "starting_structure": "an ordered model of a disordered alloy, made by putting other elements into a structure from the Materials Project or the Crystallography Open Database and relaxing it with the learned potential PET-OMat"}, "ground_state": {"method": "r²SCAN", "program": "dft", "energy_above_hull_meV_per_atom": 37, "magnetic_order": "none"}, "notes_on_the_results": {"notes": ["This run failed a check, so its figures are only in these notes, as calculated, and aren't given as values. In r²SCAN the gap is only 0.22 eV, under our limit of 0.3 eV, below which a response of third order may be far off. In r²SCAN the least direct gap is only 0.22 eV, under our limit of 0.7 eV, below which a response of third order depends strongly on the gap, and may not be converged. In r²SCAN the least direct gap is only 0.22 eV, under our limit of 0.3 eV, below which the response to a field may not be converged.", "The electrons' response keeps r²SCAN's own gap, which is about 0.2 eV on its k-mesh, though a mesh can miss the band edges. The cell is clamped, as above its acoustic resonances, so the part that a piezoelectric strain adds is left out.", "r in pm/V, with its electrons' and its ions' parts in brackets, and x, y and z along a, b and c: r₄₁ = +3.67 (+6.41, −2.74), and symmetry gives the rest.", "The largest coefficient for any polarisation of the light and direction of the field is 4.24 pm/V, for light polarised along [111] and a field along [111]. The clamped permittivity along that field is 16.1.", "Of that coefficient, taken as positive, the electrons give +7.40 pm/V and the ions −3.16. The ions' largest part comes from the vibration at 257 cm⁻¹ (−3.14 pm/V, with its kinetic energy 52% on Ga and 48% on As).", "The electrons' refractive index n at low frequency is 3.740. A field E changes the refractive index n by −n³rE/2.", "The product n³r reaches 222 pm/V, for about the same light and field as r.", "The ratio of n³r to the clamped permittivity along the field reaches 13.8 pm/V, for about the same light and field as r.", "Spin–orbit coupling, which this response leaves out, closes the crystal's calculated gap, and if it closes the real one these values don't hold."]}, "run_times": {"this_property": ["r²SCAN DFPT Raman tensors and χ⁽²⁾ with their ground state (16 atoms, 3×3×3 k-mesh, 6×6×6 k-mesh for the density and further k-points of its own for the field's response): 18 min on 16 vCPUs (AMD EPYC).", "r²SCAN DFPT Γ-point phonons, permittivity and Born charges with their ground state (16 atoms, 5×5×5 k-mesh, 7×7×7 k-mesh for the density and further k-points of its own for the field's response): 3.0 min on 16 vCPUs (AMD EPYC).", "Together these used 5.6 vCPU-hours."]}}